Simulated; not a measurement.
{"material": "amorphous In₀.₈La₀.₂O₁.₅ on monolayer MoTe₂", "family": "amorphous insulators on monolayer channels", "design": {"channel": "MoTe2", "host": "In", "guest": "La", "share": 0.2, "nitrogen": 0}, "what": "one periodic stack of amorphous In₀.₈La₀.₂O₁.₅ and monolayer MoTe₂, with two interfaces", "formula": "In48La12Mo12H8O94Te24", "method": "A stack is periodic, with one perfect trigonal prismatic sheet of 12 formula units between the two faces of a film of the insulator. The film was melted and quenched alone by the learned potential PET-MAD, with every mass set to 25 u, and four hydrogens on each face, which extra anions balance (two H₂O in an oxide). Restraints kept it within 21 Å, the anions apart, and each hydrogen on an anion near its face. That potential, with D3's dispersion, laid the sheet on the film and set the stack's height. Then r²SCAN+rVV10 relaxed its atoms for up to about eight steps at Γ, and r²SCAN at one other k-point lined up the sheet and the film's middle by the potentials at their atoms. The insulator's edges are medians over 6 cells of the glass alone, which PET-MAD quenched and r²SCAN relaxed. They are from PBE0 with 1/ε∞ of exact exchange, in one snapshot of PET-MAD's zero-point and 300 K vibrations. The sheet is cut from the 2H crystal, as r²SCAN+rVV10 relaxes that. Its edges are the free sheet's in HSE06, each moved as spin–orbit coupling moves r²SCAN's. The code is our DFT code, but for the crystal, the spin–orbit shifts and the glass's ε∞, which are VASP's.", "check_against_measurements": {"summary": "This method failed its check, against 20 barriers for holes by photoemission on MoS₂ and WS₂ of one or more layers. A change of insulator was 1.31 eV off (root mean square), where 0.5 was allowed and predicting no change gives 1.28. The values were 1.0 eV off, and the worst, one each of TiO₂ and ZnO, 2.5 eV. Three changes of channel on silica were 0.95 eV off, against 0.57. Six conduction edges by internal photoemission were from 0.4 eV too low to 1.4 eV too high. These figures are from before hydrogen was tethered to the anions in the melt. The channel's gap, which the barrier for electrons subtracts, is unchecked, as are the density, the permittivity and the bonds.", "properties": {}}, "caveats": ["The barriers rest on the dipoles of the film's faces, which the potential and the assumed amount of hydrogen set, and the standard errors leave that out. The potential feels no long-range field, and nothing keeps a film unpolarised. So a stack's barriers are for the film's middle, between faces whose own can differ by 2 eV. An insulator that is grown on a sheet may meet it quite differently, and its screening of the sheet's gap isn't included.", "A stack has a gap if r²SCAN gives it over 0.3 eV at its one k-point. The others are averaged in, and the mean is unsound if they are the majority.", "By our own rule, a cell is partly crystallised if its cations' strongest Bragg peak is over half a perfect crystal's. Glassy ones have 0.15 to 0.4 of it, and some lie between.", "The hybrid's gaps of these glasses can miss those of real films by about 2 eV either way. Silica's is 9.9 eV against a measured 8.9 (Afanas'ev and Stesmans, 2000).", "The quick quench leaves defects in some films, such as molecules of water, or silicon with under four anions."], "this_stack": {"electron_barrier_ev": -0.288, "hole_barrier_ev": 2.097, "r2scan_gap_at_one_k_point_ev": 1.166}, "mean_of_all_stacks": {"electron_barrier_ev": 0.03, "hole_barrier_ev": 1.776, "percent_with_a_gap": 100.0}, "partly_crystallised": false, "strongest_bragg_peak_of_the_cations": 0.333, "closest_pair_across_without_hydrogen": {"atoms": "Te–O", "angstrom": 2.88}, "hydrogens_on_no_anion": 0, "oxygens_with_two_or_more_hydrogens": 0, "quench_ps": 15.3, "structure_from_learned_potential": {"lattice_angstrom": [[12.271, 0.0, 0.0], [-6.135, 10.627, 0.0], [0.0, 0.0, 26.384]], "sites_fractional": [["Mo", 0.1486, 0.6519, 0.0626], ["Te", 0.8126, 0.3176, 0.9946], ["Te", 0.8096, 0.3147, 0.1298], ["Mo", 0.3108, 0.9822, 0.0609], ["Te", 0.9792, 0.6502, 0.996], ["Te", 0.9809, 0.6521, 0.1306], ["Mo", 0.1455, 0.1497, 0.0621], ["Te", 0.8123, 0.8181, 0.9942], ["Te", 0.8139, 0.8189, 0.1307], ["Mo", 0.3133, 0.4844, 0.0626], ["Te", 0.9783, 0.1504, 0.9944], ["Te", 0.9796, 0.1503, 0.1306], ["Mo", 0.4792, 0.818, 0.0621], ["Te", 0.1459, 0.4824, 0.9957], ["Te", 0.1459, 0.4846, 0.1305], ["Mo", 0.4795, 0.3178, 0.0621], ["Te", 0.1444, 0.9833, 0.9931], ["Te", 0.1471, 0.984, 0.1299], ["Mo", 0.6475, 0.6519, 0.0632], ["Te", 0.3115, 0.3175, 0.9947], ["Te", 0.3123, 0.317, 0.13], ["Mo", 0.8118, 0.9843, 0.0625], ["Te", 0.4806, 0.6511, 0.9943], ["Te", 0.4793, 0.6509, 0.1299], ["Mo", 0.6435, 0.1496, 0.0618], ["Te", 0.3135, 0.816, 0.9928], ["Te", 0.3136, 0.8189, 0.1302], ["Mo", 0.8126, 0.4837, 0.0635], ["Te", 0.4779, 0.1504, 0.9939], ["Te", 0.4758, 0.1487, 0.1294], ["Mo", 0.9796, 0.819, 0.0624], ["Te", 0.6493, 0.487, 0.9957], ["Te", 0.6457, 0.4831, 0.1312], ["Mo", 0.9788, 0.3167, 0.063], ["Te", 0.6454, 0.9837, 0.9935], ["Te", 0.645, 0.985, 0.1302], ["In", 0.9581, 0.4236, 0.4561], ["In", 0.0553, 0.8475, 0.6278], ["O", 0.5808, 0.5589, 0.6659], ["O", 0.0104, 0.5516, 0.7954], ["O", 0.6312, 0.5735, 0.5176], ["O", 0.368, 0.5547, 0.3517], ["O", 0.2961, 0.8537, 0.3959], ["La", 0.787, 0.4195, 0.7734], ["O", 0.5593, 0.3175, 0.4837], ["O", 0.2252, 0.8616, 0.8729], ["In", 0.6025, 0.8125, 0.8178], ["O", 0.8077, 0.8193, 0.7602], ["O", 0.6753, 0.4797, 0.3916], ["In", 0.2104, 0.471, 0.5206], ["La", 0.0939, 0.0216, 0.5253], ["O", 0.3462, 0.0475, 0.7871], ["In", 0.4666, 0.501, 0.7368], ["In", 0.37, 0.8676, 0.5094], ["In", 0.6955, 0.3201, 0.3623], ["O", 0.6326, 0.7041, 0.4204], ["O", 0.1201, 0.9595, 0.4378], ["In", 0.1196, 0.2357, 0.4522], ["O", 0.647, 0.6689, 0.3198], ["O", 0.8067, 0.2936, 0.849], ["O", 0.6265, 0.3354, 0.6935], ["In", 0.7546, 0.3516, 0.255], ["O", 0.5278, 0.0667, 0.8671], ["In", 0.5032, 0.9646, 0.4021], ["O", 0.9545, 0.443, 0.2369], ["In", 0.5932, 0.4864, 0.8395], ["In", 0.4747, 0.2131, 0.7379], ["O", 0.4913, 0.8329, 0.3438], ["In", 0.6698, 0.8377, 0.355], ["O", 0.7684, 0.9912, 0.8314], ["O", 0.9391, 0.0615, 0.4672], ["O", 0.7175, 0.2071, 0.7524], ["O", 0.0677, 0.9942, 0.6815], ["O", 0.2641, 0.0645, 0.3362], ["O", 0.6521, 0.553, 0.7649], ["O", 0.6645, 0.6962, 0.8581], ["O", 0.0399, 0.47, 0.5314], ["O", 0.2722, 0.1636, 0.8654], ["In", 0.8959, 0.9931, 0.6546], ["O", 0.2814, 0.5697, 0.586], ["O", 0.4546, 0.0416, 0.4697], ["O", 0.8758, 0.89, 0.3689], ["O", 0.7623, 0.2235, 0.3069], ["La", 0.2247, 0.2075, 0.6445], ["In", 0.0933, 0.7743, 0.4231], ["O", 0.426, 0.7603, 0.4669], ["In", 0.746, 0.0215, 0.492], ["O", 0.0488, 0.6613, 0.6095], ["O", 0.0553, 0.5841, 0.4007], ["In", 0.1435, 0.9707, 0.849], ["O", 0.8891, 0.6001, 0.7087], ["In", 0.2313, 0.6831, 0.6281], ["In", 0.3824, 0.6759, 0.2907], ["In", 0.0072, 0.6409, 0.5333], ["In", 0.1871, 0.974, 0.7342], ["In", 0.248, 0.2661, 0.8026], ["O", 0.7574, 0.0346, 0.6203], ["In", 0.4485, 0.8255, 0.7226], ["O", 0.7463, 0.8476, 0.5091], ["O", 0.7852, 0.2023, 0.5149], ["O", 0.063, 0.3623, 0.3259], ["O", 0.34, 0.1039, 0.6829], ["O", 0.528, 0.198, 0.5882], ["O", 0.9564, 0.7879, 0.5519], ["In", 0.7553, 0.7016, 0.5736], ["In", 0.7287, 0.1388, 0.6827], ["O", 0.3131, 0.5038, 0.2503], ["In", 0.39, 0.0286, 0.6236], ["O", 0.7547, 0.9951, 0.308], ["O", 0.0041, 0.0684, 0.5907], ["O", 0.3865, 0.5098, 0.4892], ["O", 0.0601, 0.8109, 0.342], ["O", 0.3219, 0.4647, 0.6839], ["O", 0.3926, 0.3444, 0.3788], ["In", 0.433, 0.3745, 0.5142], ["O", 0.6013, 0.1916, 0.2245], ["O", 0.1384, 0.541, 0.8848], ["In", 0.0313, 0.5105, 0.3176], ["In", 0.4441, 0.1713, 0.2829], ["In", 0.4361, 0.5722, 0.6232], ["O", 0.4879, 0.6852, 0.76], ["In", 0.5835, 0.3844, 0.6252], ["O", 0.3903, 0.9797, 0.2707], ["O", 0.1243, 0.2771, 0.5319], ["O", 0.1718, 0.7532, 0.4918], ["O", 0.108, 0.553, 0.6856], ["In", 0.7576, 0.668, 0.7031], ["O", 0.8006, 0.562, 0.8454], ["O", 0.5306, 0.9952, 0.6676], ["O", 0.3464, 0.8571, 0.5876], ["O", 0.5782, 0.7236, 0.5795], ["La", 0.6043, 0.0221, 0.2683], ["In", 0.5497, 0.6951, 0.4946], ["O", 0.3519, 0.2914, 0.7361], ["O", 0.4378, 0.7632, 0.8602], ["O", 0.8525, 0.3154, 0.6444], ["O", 0.0714, 0.2611, 0.6562], ["O", 0.8228, 0.2998, 0.4079], ["In", 0.6025, 0.1789, 0.5196], ["O", 0.4077, 0.4566, 0.8206], ["O", 0.0627, 0.8183, 0.7844], ["In", 0.2495, 0.8734, 0.3203], ["La", 0.2438, 0.3392, 0.3193], ["O", 0.5682, 0.3095, 0.8057], ["O", 0.2149, 0.0102, 0.591], ["O", 0.5481, 0.9407, 0.7819], ["O", 0.9725, 0.835, 0.8791], ["In", 0.0927, 0.6838, 0.7386], ["O", 0.8469, 0.0666, 0.7154], ["La", 0.9467, 0.2417, 0.5814], ["La", 0.2734, 0.6348, 0.4062], ["O", 0.2734, 0.2115, 0.4813], ["O", 0.7619, 0.5302, 0.6035], ["O", 0.1585, 0.3695, 0.7813], ["In", 0.8474, 0.8499, 0.4461], ["O", 0.5057, 0.798, 0.2361], ["O", 0.8884, 0.7045, 0.4359], ["La", 0.8287, 0.6626, 0.3437], ["In", 0.9057, 0.016, 0.7781], ["O", 0.4231, 0.7377, 0.6547], ["In", 0.7182, 0.5131, 0.4671], ["In", 0.894, 0.4989, 0.6449], ["La", 0.0369, 0.6634, 0.8672], ["O", 0.1308, 0.4127, 0.4416], ["La", 0.3705, 0.1559, 0.416], ["In", 0.5643, 0.8891, 0.606], ["O", 0.8553, 0.4967, 0.3148], ["La", 0.8793, 0.1673, 0.359], ["In", 0.6881, 0.1102, 0.8202], ["In", 0.3841, 0.8958, 0.8315], ["In", 0.4489, 0.1781, 0.8589], ["O", 0.5189, 0.3557, 0.9008], ["O", 0.5274, 0.1322, 0.3653], ["In", 0.5284, 0.5317, 0.3733], ["O", 0.5737, 0.9696, 0.5351], ["O", 0.0933, 0.0714, 0.7911], ["O", 0.096, 0.1724, 0.375], ["In", 0.1363, 0.4054, 0.7061], ["O", 0.3331, 0.2472, 0.2558], ["O", 0.4187, 0.3788, 0.5936], ["O", 0.8595, 0.4963, 0.4959], ["O", 0.6022, 0.3467, 0.2992], ["In", 0.0767, 0.9927, 0.3635], ["O", 0.2145, 0.6773, 0.3096], ["O", 0.2847, 0.7508, 0.7696], ["In", 0.852, 0.7429, 0.8199], ["La", 0.2924, 0.5789, 0.8196], ["O", 0.1781, 0.8293, 0.6826], ["O", 0.685, 0.9885, 0.4157], ["O", 0.8432, 0.7979, 0.6425], ["H", 0.3819, 0.3122, 0.2315], ["H", 0.2823, 0.5041, 0.2168], ["H", 0.5525, 0.7602, 0.2233], ["H", 0.9767, 0.3797, 0.2294], ["H", 0.4416, 0.351, 0.912], ["H", 0.0701, 0.4573, 0.8769], ["H", 0.7889, 0.2997, 0.8841], ["H", 0.6804, 0.7199, 0.8935]]}, "structure_after_r2scan": {"lattice_angstrom": [[12.271, 0.0, 0.0], [-6.135, 10.627, 0.0], [0.0, 0.0, 26.384]], "sites_fractional": [["Mo", 0.1369, 0.6212, 0.0622], ["Te", 0.802, 0.2885, 0.9942], ["Te", 0.7983, 0.2824, 0.1297], ["Mo", 0.2989, 0.9515, 0.0598], ["Te", 0.9681, 0.6201, 0.9959], ["Te", 0.9711, 0.6249, 0.1305], ["Mo", 0.1333, 0.1195, 0.0618], ["Te", 0.7994, 0.7873, 0.9938], ["Te", 0.8029, 0.7901, 0.1307], ["Mo", 0.3031, 0.4552, 0.0626], ["Te", 0.9675, 0.1205, 0.9931], ["Te", 0.968, 0.1194, 0.1306], ["Mo", 0.4681, 0.7871, 0.0615], ["Te", 0.1351, 0.4516, 0.995], ["Te", 0.1346, 0.4535, 0.13], ["Mo", 0.4691, 0.2874, 0.0624], ["Te", 0.133, 0.9545, 0.9923], ["Te", 0.1359, 0.954, 0.1296], ["Mo", 0.6363, 0.622, 0.0636], ["Te", 0.3015, 0.2881, 0.9951], ["Te", 0.301, 0.287, 0.1296], ["Mo", 0.8012, 0.9551, 0.0617], ["Te", 0.4701, 0.6202, 0.9938], ["Te", 0.4689, 0.6222, 0.1306], ["Mo", 0.631, 0.1202, 0.0607], ["Te", 0.3017, 0.7848, 0.9922], ["Te", 0.3026, 0.7885, 0.13], ["Mo", 0.8037, 0.4543, 0.064], ["Te", 0.4652, 0.1219, 0.9925], ["Te", 0.4632, 0.1163, 0.1293], ["Mo", 0.9679, 0.7899, 0.0615], ["Te", 0.6399, 0.4571, 0.9967], ["Te", 0.6356, 0.4534, 0.132], ["Mo", 0.9676, 0.2851, 0.0624], ["Te", 0.6338, 0.9539, 0.9926], ["Te", 0.6338, 0.9564, 0.1288], ["In", 0.9597, 0.4285, 0.4574], ["In", 0.0594, 0.8564, 0.6277], ["O", 0.5849, 0.5699, 0.6663], ["O", 0.0094, 0.5597, 0.795], ["O", 0.6342, 0.5788, 0.5189], ["O", 0.3652, 0.5592, 0.3497], ["O", 0.2955, 0.8603, 0.398], ["La", 0.7897, 0.4315, 0.7731], ["O", 0.5621, 0.3233, 0.4838], ["O", 0.2271, 0.8701, 0.8728], ["In", 0.6056, 0.818, 0.8172], ["O", 0.8103, 0.8303, 0.7594], ["O", 0.6696, 0.4808, 0.3916], ["In", 0.2145, 0.4798, 0.5211], ["La", 0.1073, 0.0431, 0.5285], ["O", 0.3545, 0.0533, 0.7872], ["In", 0.4738, 0.5068, 0.7371], ["In", 0.3705, 0.8741, 0.5085], ["In", 0.7003, 0.3292, 0.3618], ["O", 0.6171, 0.7007, 0.4194], ["O", 0.0878, 0.949, 0.4416], ["In", 0.1237, 0.2454, 0.4515], ["O", 0.6472, 0.6757, 0.3191], ["O", 0.8159, 0.2966, 0.8421], ["O", 0.6375, 0.3581, 0.6934], ["In", 0.7545, 0.3549, 0.254], ["O", 0.531, 0.0732, 0.8669], ["In", 0.5041, 0.973, 0.4013], ["O", 0.9514, 0.457, 0.2362], ["In", 0.596, 0.4926, 0.8411], ["In", 0.495, 0.2166, 0.7381], ["O", 0.4901, 0.838, 0.3445], ["In", 0.6702, 0.8422, 0.3587], ["O", 0.7685, 0.9985, 0.8311], ["O", 0.9437, 0.0756, 0.4686], ["O", 0.6833, 0.2032, 0.7494], ["O", 0.0773, 0.0046, 0.6818], ["O", 0.2633, 0.0667, 0.3402], ["O", 0.6633, 0.5662, 0.7663], ["O", 0.6667, 0.702, 0.8587], ["O", 0.044, 0.4787, 0.5323], ["O", 0.2741, 0.1685, 0.8638], ["In", 0.9048, 0.0073, 0.657], ["O", 0.2797, 0.5713, 0.5885], ["O", 0.4583, 0.0497, 0.4697], ["O", 0.8743, 0.8942, 0.371], ["O", 0.7611, 0.2267, 0.306], ["La", 0.2417, 0.2256, 0.6507], ["In", 0.0898, 0.7745, 0.4237], ["O", 0.4196, 0.7572, 0.4703], ["In", 0.7508, 0.0262, 0.4917], ["O", 0.0511, 0.6701, 0.6096], ["O", 0.0579, 0.5884, 0.4018], ["In", 0.1441, 0.9769, 0.8469], ["O", 0.8957, 0.6121, 0.7083], ["In", 0.2339, 0.6923, 0.6277], ["In", 0.3815, 0.6816, 0.2893], ["In", 0.0057, 0.647, 0.5337], ["In", 0.1996, 0.9829, 0.733], ["In", 0.2541, 0.2732, 0.8014], ["O", 0.7612, 0.0423, 0.6216], ["In", 0.4487, 0.8285, 0.7225], ["O", 0.7518, 0.851, 0.5068], ["O", 0.7922, 0.2096, 0.5148], ["O", 0.0598, 0.3664, 0.3258], ["O", 0.3543, 0.1135, 0.6836], ["O", 0.5381, 0.2071, 0.5885], ["O", 0.9611, 0.7996, 0.5512], ["In", 0.7619, 0.7164, 0.5723], ["In", 0.7294, 0.1454, 0.6822], ["O", 0.3045, 0.5074, 0.2499], ["In", 0.3962, 0.0362, 0.6227], ["O", 0.7527, 0.997, 0.3092], ["O", 0.0009, 0.0734, 0.5902], ["O", 0.389, 0.5134, 0.4917], ["O", 0.0596, 0.8155, 0.3436], ["O", 0.3252, 0.4636, 0.6834], ["O", 0.3885, 0.352, 0.3784], ["In", 0.4372, 0.3805, 0.515], ["O", 0.5988, 0.1953, 0.2238], ["O", 0.1394, 0.5481, 0.8848], ["In", 0.0318, 0.5169, 0.3181], ["In", 0.4496, 0.1775, 0.2803], ["In", 0.4395, 0.581, 0.6238], ["O", 0.4913, 0.6898, 0.7595], ["In", 0.591, 0.3959, 0.624], ["O", 0.3925, 0.9844, 0.2727], ["O", 0.13, 0.2848, 0.5324], ["O", 0.1708, 0.7621, 0.4929], ["O", 0.1124, 0.5615, 0.6857], ["In", 0.7628, 0.678, 0.702], ["O", 0.8036, 0.5676, 0.8467], ["O", 0.5329, 0.0002, 0.6667], ["O", 0.3514, 0.864, 0.5868], ["O", 0.5819, 0.7319, 0.5792], ["La", 0.6054, 0.0229, 0.2673], ["In", 0.5523, 0.6992, 0.4943], ["O", 0.3644, 0.2968, 0.7366], ["O", 0.4418, 0.77, 0.8603], ["O", 0.8605, 0.3247, 0.6471], ["O", 0.0745, 0.2623, 0.658], ["O", 0.8264, 0.3066, 0.4077], ["In", 0.6088, 0.1856, 0.5191], ["O", 0.4127, 0.4637, 0.8198], ["O", 0.0706, 0.8303, 0.7826], ["In", 0.2498, 0.8789, 0.3218], ["La", 0.24, 0.344, 0.3179], ["O", 0.573, 0.3192, 0.8074], ["O", 0.222, 0.0196, 0.5924], ["O", 0.5479, 0.943, 0.7816], ["O", 0.9718, 0.8423, 0.8762], ["In", 0.0973, 0.6924, 0.7384], ["O", 0.8487, 0.079, 0.7176], ["La", 0.9519, 0.2489, 0.5814], ["La", 0.2774, 0.6428, 0.4057], ["O", 0.277, 0.2182, 0.4799], ["O", 0.7689, 0.5433, 0.6034], ["O", 0.1672, 0.3799, 0.7802], ["In", 0.8763, 0.8675, 0.4496], ["O", 0.516, 0.7975, 0.2366], ["O", 0.8832, 0.7007, 0.4355], ["La", 0.8265, 0.6671, 0.3434], ["In", 0.9087, 0.025, 0.7796], ["O", 0.4262, 0.7434, 0.6545], ["In", 0.7208, 0.5206, 0.4666], ["In", 0.8969, 0.5074, 0.6451], ["La", 0.0396, 0.6717, 0.8671], ["O", 0.1358, 0.4221, 0.4426], ["La", 0.3837, 0.1747, 0.4141], ["In", 0.5683, 0.8965, 0.6054], ["O", 0.8553, 0.5007, 0.3172], ["La", 0.8783, 0.1718, 0.3592], ["In", 0.685, 0.114, 0.8177], ["In", 0.3858, 0.9017, 0.8319], ["In", 0.451, 0.1839, 0.8593], ["O", 0.5093, 0.3605, 0.901], ["O", 0.5319, 0.1415, 0.3655], ["In", 0.526, 0.5378, 0.3723], ["O", 0.5792, 0.9768, 0.5343], ["O", 0.0962, 0.0827, 0.7907], ["O", 0.0945, 0.1775, 0.375], ["In", 0.1402, 0.4134, 0.7053], ["O", 0.3303, 0.2471, 0.2577], ["O", 0.4225, 0.383, 0.5946], ["O", 0.8583, 0.4985, 0.4973], ["O", 0.6048, 0.3529, 0.2984], ["In", 0.076, 0.9978, 0.3641], ["O", 0.2146, 0.684, 0.3096], ["O", 0.2862, 0.7547, 0.7702], ["In", 0.8484, 0.7457, 0.8184], ["La", 0.2973, 0.5847, 0.8214], ["O", 0.1873, 0.837, 0.6814], ["O", 0.6836, 0.9936, 0.4162], ["O", 0.8493, 0.8101, 0.6427], ["H", 0.3696, 0.3046, 0.2298], ["H", 0.2695, 0.5048, 0.2169], ["H", 0.5737, 0.7653, 0.2348], ["H", 0.9798, 0.4031, 0.2219], ["H", 0.4278, 0.3524, 0.9075], ["H", 0.0734, 0.4631, 0.877], ["H", 0.8088, 0.3044, 0.8782], ["H", 0.6859, 0.728, 0.8938]]}, "definitions": "The barrier for holes is the channel's valence edge less the insulator's, and that for electrons is the insulator's conduction edge less the channel's. By our own rule, the glass's valence edge passes over one filled level for every 20 anions, which in oxides usually puts it 0.2 to 0.7 eV under the highest, and with nitrogen can put it further. Its conduction edge passes over up to as many empty levels that are spread over fewer than ten atoms.", "run_times": ["r²SCAN and HSE06 on the channel in our DFT code, 2 runs (3 to 12 atoms): 17 to 235 s each on 16 vCPUs (AMD EPYC, Intel Xeon).", "melt, quench and vibrations of the glass with PET-MAD, 6 runs (110 atoms): 834 to 1,153 s each on 4 vCPUs (Intel Xeon).", "r²SCAN relaxation of the glass in our DFT code, 6 runs (110 atoms): 163 to 472 s each on 16 vCPUs (AMD EPYC, Intel Xeon).", "levels of the glass in our DFT code, once with HSE06 and twice with dielectric-dependent PBE0, 6 runs (110 atoms): 335 to 518 s each on 16 vCPUs (AMD EPYC).", "melt and quench of the film with PET-MAD, 16 runs (162 atoms): 1,438 to 3,337 s each on 4 vCPUs (AMD EPYC, Intel Xeon).", "relaxation of the sheet on the film with PET-MAD and D3, 16 runs (198 atoms): 345 to 1,039 s each on 4 vCPUs (AMD EPYC, Intel Xeon).", "r²SCAN+rVV10 relaxation of the stack in our DFT code, 16 runs (198 atoms): 108 to 291 s each on 16 vCPUs (AMD EPYC, Intel Xeon)."]}